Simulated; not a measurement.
{"formula": "Cu15InAl4", "space_group": "P4/mmm", "property": "orbital make-up of the electronic states", "method": {"name": "r²SCAN, with Löwdin's projections of the states", "program": "our DFT code", "known_error": "In our tests on 61 crystals, our DFT code and VASP agreed within 0.05 eV on a centre and 1 point on a share nine times in ten, but another choice of orbitals often changes a share by 10 to 60% of itself, and typically moves a centre by 0.1 eV, or by 0.3 for an early metal's d and 0.7 for a metal's p."}, "notes": ["Our DFT code projects the states on free atoms' orbitals, made orthogonal by Löwdin's method, and our own script averages over energy, so counts and shares are approximate.", "A shell's centre is the mean energy of the middle 80% of its filled states, over all its element's atoms, and its marks are the means around their 10% and 90% points. Its count includes its share of the bonds, so a formally empty shell has one too.", "Energies are from the Fermi level, and states are counted down to −12 eV, or −17 for In 5s, In 5p and Al 3p. A shell may have gaps between its marks, so its centre is a mean and needn't be a level. Weight in a distant band can pull a mark far out, and the centre too.", "Densities of states are of both spins, and are converged to about 5%, except beside narrow peaks and in dips. Those at the Fermi level are averaged over about 0.1 eV, so beside a steep edge they take in its tail.", "The rest of the states lies in shells that aren't named, such as most elements' outer s, or in no orbital, as between the atoms. Most metals' empty p shells aren't projected on, so their neighbours' counts and shares take in part of that weight.", "These states are calculated without spin–orbit coupling, which would split In 5p."], "structure": {"cell": {"a": 3.697, "c": 18.19}, "sites": [["Cu", "1a", 0, 0, 0], ["Cu", "2e", 0, 0.5, 0.5], ["Cu", "2g", 0, 0, 0.2072], ["Cu", "2g", 0, 0, 0.4022], ["Cu", "4i", 0, 0.5, 0.1094], ["Cu", "4i", 0, 0.5, 0.3049], ["In", "1c", 0.5, 0.5, 0], ["Al", "2h", 0.5, 0.5, 0.2068], ["Al", "2h", 0.5, 0.5, 0.4026]], "relaxed_in": "r²SCAN", "starting_structure": "a calculated one from the Alexandria database"}, "values": {"filled_shells": {"Cu 3d": {"electrons_per_atom": 9.7, "centre_eV": -3.46, "lower_mark_eV": -4.8, "upper_mark_eV": -2.3}, "In 5s": {"electrons_per_atom": 1.3, "centre_eV": -6.59, "lower_mark_eV": -9.6, "upper_mark_eV": -1.6}, "In 5p": {"electrons_per_atom": 2.7, "centre_eV": -4.0, "lower_mark_eV": -7.7, "upper_mark_eV": -0.6}, "Al 3p": {"electrons_per_atom": 2.7, "centre_eV": -4.1, "lower_mark_eV": -7.7, "upper_mark_eV": -0.5}}, "states_at_the_fermi_level_per_eV_per_atom": 0.24, "mean_states_per_eV_per_atom_in_ranges_from_the_fermi_level": {"−1.5 to 0 eV": 0.34, "−0.3 to 0 eV": 0.3, "0 to 0.3 eV": 0.25, "0 to 1.5 eV": 0.22}, "shares_at_the_fermi_level_percent": {"Al 3p": 35, "Cu 3d": 24, "In 5p": 8, "In 5s": 1, "the rest": 31}, "states_at_the_fermi_level_per_eV_per_atom_of_its_element": {"Cu 3d": 0.075, "In 5s": 0.058, "In 5p": 0.41, "Al 3p": 0.42}}, "ground_state": {"method": "r²SCAN", "program": "our DFT code", "energy_above_hull_meV_per_atom": 24, "magnetic_order": "none"}, "notes_on_the_results": {"notes": ["Within 1.5 eV of the Fermi level the density of states, per eV and atom and averaged over about 0.1 eV, is highest (0.46) at −1.15 eV. It stays above half of that from −1.53 to +0.83 eV, which reaches beyond those 1.5 eV. Within 1.5 eV of the Fermi level it is lowest (0.17) at +1.30 eV."]}, "run_times": {"this_property": ["Our DFT code, r²SCAN single point with density of states (20 atoms, 300 k-points, 1,296-point k-mesh for the density of states): 65 s on 16 vCPUs (Intel Xeon)."]}}